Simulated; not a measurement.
{"formula": "Ag3ClF2", "space_group": "Pmmn", "property": "refractive index and optical absorption", "method": {"name": "r²SCAN by independent particles, moved to HSE06's gap, without excitons, local fields, phonons or spin–orbit coupling", "program": "dft", "known_error": "In our tests on 54 crystals with direct gaps over 1.2 eV, it missed the refractive index measured below the gap by 3% on average, while Abbe numbers were about a quarter too high, and absorption near the edge was often only half the measured."}, "notes": ["The onsets share the error of HSE06's gap. In our tests on 80 compounds of Cu or Ag, HSE06 missed the measured gap by 0.35 eV on average, and was usually too narrow.", "The remaining notes are on the crystal's structure and ground state.", "r²SCAN puts Cu's and Ag's filled d levels too high, so such a compound's gap is typically 1 to 2 eV too narrow, and can close."], "caution": "Some of these results are doubtful; see the notes after them.", "structure": {"origin_choice": 2, "cell": {"a": 5.122, "b": 10.284, "c": 3.79}, "sites": [["Ag", "2a", 0.25, 0.25, 0.2231], ["Ag", "4e", 0.25, 0.5556, 0.2326], ["Cl", "2b", 0.25, 0.75, 0.7528], ["F", "4e", 0.25, 0.0863, 0.7234]], "relaxed_in": "r²SCAN", "starting_structure": "a calculated one from the Open Quantum Materials Database"}, "values": {"refractive_index_at_long_wavelengths": 2.01, "electronic_permittivity": 4.06, "refractive_index_at_589_nm": 2.09, "refractive_index_at_589_nm_by_polarisation": {"along a": 2.1, "along b": 2.1, "along c": 2.08}, "birefringence_at_long_wavelengths": 0.029, "birefringence_at_589_nm": 0.026, "abbe_number": null, "onset_of_direct_absorption_at_1_per_μm_eV": 3.36, "onset_above_band_gap_eV": 1.82, "onset_of_direct_absorption_at_10_per_μm_eV": 3.79, "direct_absorption_at_589_nm_per_μm": 0.12, "efficiency_of_an_ideal_solar_cell_0.5_μm_thick_by_direct_absorption_percent": 3.4}, "ground_state": {"method": "r²SCAN", "program": "dft", "energy_above_hull_meV_per_atom": 3, "magnetic_order": "none"}, "notes_on_the_results": {"notes": ["Every transition is moved up by 1.11 eV, which makes the least direct gap 1.93 eV, as in HSE06. The band gap in HSE06 is 1.54 eV, and without phonons nothing is absorbed between the two.", "The transition across r²SCAN's least direct gap, at Γ, is forbidden or nearly so: its Kane energy 2|p|²/m is under 0.01 eV. The first transition at that point whose mean Kane energy is 1 eV or more lies 2.58 eV higher.", "Direct absorption that is under 1 per μm, but can still matter in a thick piece, begins at the least direct gap of 1.93 eV.", "The polarisations' onsets lie close together: their spread, from where one reaches 1 per μm to where all do, is 0.06 eV.", "Up to 9 eV, the mean ε₂, smoothed by 0.1 eV, has peaks of 2.8 at 4.7 eV and 3.0 at 6.5 eV.", "Light of 589 nm lies above the direct gap, so the index there is the real part of a complex one, which we haven't tested and which can change fast with the wavelength. The mean index rises by 0.0591 from 656 to 486 nm, for an Abbe number of 18.5, which doesn't count, since the crystal absorbs at or near those wavelengths.", "Sunlight (AM1.5G) offers 27.5 mA/cm² above the band gap of 1.54 eV, of which a film 500 nm thick on a mirror, with no reflection at its front, absorbs 3.1 by direct transitions. With only the radiative loss of a perfect absorber with that gap, a film's efficiency would be 3.4%. With so indirect a gap a real film also absorbs with a phonon's help, as silicon does, and could be far more efficient. That is as uncertain as the absorption near the edge.", "The shift exceeds the gap that it corrects, so the strength of the absorption near the edge is uncertain."]}, "run_times": {"this_property": ["HSE06 single point with band energies (12 atoms, 108 k-points, bands at 7 k-points): 18 s on 16 vCPUs (AMD EPYC).", "r²SCAN single point with independent-particle optics (12 atoms, 180 k-points, 90-point k-mesh for the optics, 119 bands, k·p interpolation between the k-points): 71 s on 4 vCPUs (Intel Xeon).", "r²SCAN single point with independent-particle optics (12 atoms, 180 k-points, 1 k-point for the optics, 17 empty bands): 24 s on 4 vCPUs (Intel Xeon).", "Together these used 11 vCPU-minutes."]}}